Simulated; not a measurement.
{"formula": "Cu2B2Se3S", "space_group": "C2", "property": "Bader charges", "method": {"name": "r²SCAN, with Bader's analysis of the density", "program": "our DFT code", "known_error": "In our tests on over 100 crystals, our DFT code's and VASP's mean charges of an element differed by 0.01 e in the median, and by about 0.3 e at most, in perchlorates, where our DFT code's match a calculation with all the electrons."}, "notes": ["A Bader charge is not an oxidation state: in a salt it's usually smaller, and in an alloy it also counts how the atoms share the space.", "Our own script averages the atoms' charges, and gives any maximum of the density on a bond between two like atoms of a non-metal or metalloid to those atoms.", "The remaining notes are on the crystal's structure and ground state.", "r²SCAN puts Cu's and Ag's filled d levels too high, so such a compound's gap is typically 0.6 to 1.1 eV too narrow, and can close."], "values": {"mean_charges_e": {"Cu": 0.44, "B": 0.99, "Se": -0.6, "S": -1.07}, "mean_basin_volumes_Å3": {"Cu": 13.7, "B": 6.2, "Se": 22.9, "S": 20.7}}, "structure": {"cell": {"a": 10.737, "b": 5.263, "c": 5.166, "beta": 117.81}, "sites": [["Cu", "4c", 0.1166, 0, 0.8531], ["B", "4c", 0.1214, 0.4779, 0.3818], ["Se", "2a", 0, 0.6847, 0], ["Se", "4c", 0.2494, 0.233, 0.2929], ["S", "2b", 0, 0.29, 0.5]], "relaxed_in": "r²SCAN", "starting_structure": "a calculated one from the Open Quantum Materials Database"}, "ground_state": {"method": "r²SCAN", "program": "our DFT code", "energy_above_hull_meV_per_atom": 43, "magnetic_order": "none"}, "run_times": {"this_property": ["Our DFT code, r²SCAN single point with Bader charges (8 atoms, 288 k-points): 18 s on 4 vCPUs (AMD EPYC)."]}}